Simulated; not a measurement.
{"kind": "a ferroelectric domain wall in a random alloy", "material": "Ga₀.₇₅₀Sc₀.₂₅₀N", "phase": "wurtzite (P6₃mc), whose non-polar parent has flat hexagonal layers. That phase is assumed, and needn't be the stable one, nor switch in practice", "condition": "on its own relaxed lattice", "wall": "180° wall on (10-10), the zigzag inversion boundary IDB*", "method": "Plane-wave PAW DFT at 0 K, with no applied field and no zero-point energy, in the DFT code, whose builds are named with the runs below. The main method is r²SCAN+rVV10, on whose forces the structures were relaxed. The periodic cell has 216 sites and two walls, and is 25 Å long. It holds one random arrangement (number 3), with the guests spread evenly over the planes, and its lattice is the single domain's, relaxed in the host's shape. The wall's energy is the mean of four walls, from two cells in which the domains have changed places, so that the alloy's local preference for either domain cancels. One wall was then put at four places, 2.8 Å apart, which climbing elastic bands join, with the wall held flat, so that all the rows of atoms in one plane reverse together. A wall that moves row by row meets lower barriers. The learned potential PET-MAD proposed starts and steps. It relaxed 6 shaken copies of each single domain, 11 of each place of the wall and several starting paths for each band, and DFT tried the lowest. A copy of a single domain in which a row had reversed wasn't counted, though in a rich alloy one can be lower. The values in r²SCAN, PBEsol, LDA and HSE06 are single points on the main method's structures, stretched as each one's lattice of the pure host is, which tend to agree better than separate relaxations would. In a rich alloy the pure host's stretch leaves the other methods under stress. The DFT code's energies are on a shifted 2×2×1 k-mesh, at a cutoff of 540 eV (510 in HSE06). Its search for lower electronic states was on for each of those points, which were closed shells, without spin.", "numerical_checks": "One arrangement in a small cell is only a sample. Along one series of AlScN the wall's energy strayed from a smooth trend by up to about 20%. Barriers hold only for the cell that is named, since in AlN eight lone defects' effects on one changed by 100% of their mean size, on average, in a cell of twice the area.", "series": ["The 180° wall on (10-10), the zigzag inversion boundary IDB*, in GaN alloyed with Sc, in arrangement 3, changing the share of its Ga that is replaced", "The 180° wall on (10-10), the zigzag inversion boundary IDB*, in GaN with about 25% of its Ga replaced, in arrangement 3, changing the guests"], "lab_check": "No measured barrier or binding energy was found, nor any directly measured wall energy, so those are unchecked. The main method met five of six marks on walls' structure and gap, which were set beforehand. At GaN's (10-10) wall one domain's Ga layers lie 7.5 pm along c from the other's N layers, against a measured 8 ± 1 (7% less), and the wall expands by 4.7 pm, against 0 ± 4, which is the miss (1.7% of the planes' spacing; Labat et al., doi:10.1021/acsnano.5b03857). That plane is lower than (11-20), as is seen. The gap there is unchanged within 0.4%, where luminescence suggests a fall of 0.55% (arXiv:1607.04036). That met its mark only barely, so small changes of a gap shouldn't be trusted. In GaN with 31% Sc, the steps between facing columns are 2% larger for the metals, and 15% smaller for N, than those imaged in a film that its authors modelled at that share (arXiv:2312.08645).", "wall_energy_mJ_per_m2": {"r²SCAN+rVV10": 264, "r²SCAN": 249, "PBEsol": 241, "LDA": 264, "HSE06": 239}, "mean_barrier_of_the_three_steps_in_both_directions_mJ_per_m2": {"r²SCAN+rVV10": 394, "r²SCAN": 390, "PBEsol": 368, "LDA": 393, "HSE06": 392}, "agreement": "The methods agree on the sign of the wall's energy, and span 9% of the largest value. The methods agree on the sign of the mean barrier to one step of the wall, and span 7% of the largest value.", "frame": "The wall lies in the xy plane, with the domain A above it and B below, and a step moves it upwards, so that B grows. From the non-polar parent, A's cations are shifted against its anions towards +x, and B's towards −x, and at a 90° wall both towards +z as well. A row is a line of atoms along x.", "steps": [{"band": 1, "cations_in_the_rows_that_reverse": {"Ga": 9, "Sc": 3}, "barrier_upwards_and_downwards_eV": {"r²SCAN+rVV10": [2.326, 2.417], "r²SCAN": [2.316, 2.394], "PBEsol": [2.17, 2.249], "LDA": [2.269, 2.371], "HSE06": [2.317, 2.395]}}, {"band": 2, "cations_in_the_rows_that_reverse": {"Sc": 3, "Ga": 9}, "barrier_upwards_and_downwards_eV": {"r²SCAN+rVV10": [2.428, 2.348], "r²SCAN": [2.412, 2.35], "PBEsol": [2.293, 2.221], "LDA": [2.406, 2.302], "HSE06": [2.43, 2.372]}}, {"band": 3, "cations_in_the_rows_that_reverse": {"Ga": 9, "Sc": 3}, "barrier_upwards_and_downwards_eV": {"r²SCAN+rVV10": [2.51, 2.996], "r²SCAN": [2.519, 2.972], "PBEsol": [2.38, 2.797], "LDA": [2.476, 2.972], "HSE06": [2.535, 2.98]}}], "in_r²SCAN+rVV10": {"lattice_Å": {"a": 3.265, "c": 5.205}, "shift_between_the_domains_as_a_share_of_the_pure_host's": 0.958, "wall's_area_in_the_cell_Å2": 101.9, "pure_host's_wall_energy_mJ_per_m2": 343, "bonds_and_charges": {"about": "An ion's neighbours are the counter-ions within 1.27 times the mean of its three shortest bonds.", "in_a_single_domain": {"Sc": {"ions_by_number_of_neighbours": {"4": 27}, "shortest_mean_longest_bond_Å": [2.024, 2.072, 2.131], "least_and_most_Bader_charge": [1.88, 1.91]}, "N": {"least_and_most_Bader_charge": [-1.79, -1.65]}, "Ga": {"ions_by_number_of_neighbours": {"4": 81}, "shortest_mean_longest_bond_Å": [1.907, 1.957, 2.021], "least_and_most_Bader_charge": [1.63, 1.66]}}, "within_2.9_Å_of_the_walls": {"Sc": {"ions_by_number_of_neighbours": {"4": 12}, "shortest_mean_longest_bond_Å": [2.014, 2.068, 2.136], "least_and_most_Bader_charge": [1.88, 1.91]}, "N": {"least_and_most_Bader_charge": [-1.79, -1.65]}, "Ga": {"ions_by_number_of_neighbours": {"4": 36}, "shortest_mean_longest_bond_Å": [1.897, 1.953, 2.053], "least_and_most_Bader_charge": [1.63, 1.68]}}}}, "gap_on_the_k-mesh,_which_misses_Γ,_in_a_single_domain_and_with_the_walls_eV": {"r²SCAN+rVV10": [3.54, 3.43], "HSE06": [4.35, 4.24]}, "structure_in_r²SCAN+rVV10": {"about": "The atoms within 2.9 Å of the plane where the domains were joined, in Å.", "cell": [[10.409, 0.0, 0.0], [0.0, 9.794, 0.0], [-0.082, 1.611, 25.53]], "atoms": ["Ga -0.346 6.438 -1.888", "N 2.873 6.522 -1.880", "Ga -0.339 0.082 -1.963", "N 2.921 -0.134 -1.991", "Ga -0.400 3.275 -1.843", "N 2.893 3.378 -1.901", "Ga 4.830 6.565 -1.879", "N 8.121 6.385 -1.963", "Ga 4.862 -0.065 -1.918", "N 8.114 0.155 -1.993", "Sc 4.953 3.305 -1.930", "N 8.028 3.255 -1.792", "Ga 2.228 8.142 -1.046", "N 0.176 8.171 -1.117", "Sc 2.403 1.605 -0.986", "N 0.290 1.655 -1.052", "Ga 2.266 4.921 -0.954", "N 0.268 4.872 -0.916", "Sc 7.589 8.179 -1.039", "N 5.479 8.156 -1.001", "Ga 7.440 1.629 -0.968", "N 5.404 1.531 -0.927", "Ga 7.437 4.889 -0.981", "N 5.457 5.018 -0.941", "Sc 0.263 8.164 0.977", "N 2.373 8.182 0.922", "Sc 0.201 1.678 1.020", "N 2.308 1.610 1.068", "Ga 0.357 4.891 1.056", "N 2.357 4.898 1.025", "Ga 5.546 8.194 0.961", "N 7.564 8.240 1.017", "Ga 5.538 1.599 1.022", "N 7.564 1.639 0.988", "Ga 5.496 4.896 0.998", "N 7.464 4.803 0.938", "Ga 2.939 9.786 1.913", "N -0.351 9.803 2.046", "Ga 2.941 3.232 1.903", "N -0.350 3.381 2.008", "Ga 2.969 6.573 1.848", "N -0.280 6.450 1.950", "Ga 8.120 9.830 1.937", "N 4.901 9.781 1.909", "Ga 8.118 3.289 1.881", "N 4.898 3.239 1.871", "Sc 8.066 6.467 1.944", "N 4.953 6.564 1.886"]}, "run_times": ["r²SCAN+rVV10 relaxation of the unit cell, with starts or steps proposed by the learned potential PET-MAD, and its Berry phases (4 atoms): 25 s on 8 vCPUs (AMD EPYC).", "r²SCAN+rVV10 relaxations and elastic bands of a clean wall in the DFT code, with starts or steps proposed by the learned potential PET-MAD (36 atoms): 317 s on 8 vCPUs (AMD EPYC).", "r²SCAN+rVV10 single points, with a search for lower electronic states (36 atoms): 57 s on 8 vCPUs (AMD EPYC).", "r²SCAN+rVV10 relaxations of the alloy's two single domains, in the DFT code, with starts or steps proposed by the learned potential PET-MAD (216 atoms): 542 s on 16 vCPUs (Intel Xeon).", "r²SCAN+rVV10 relaxations of the alloy with the wall at one place, in the DFT code, with starts or steps proposed by the learned potential PET-MAD, 5 runs (216 atoms): 208 to 358 s each on 16 vCPUs (AMD EPYC, Intel Xeon).", "r²SCAN+rVV10 elastic bands of one step of the wall, in the DFT code, with starts or steps proposed by the learned potential PET-MAD, 3 runs (216 atoms): 1,419 to 3,634 s each on 16 vCPUs (AMD EPYC, Intel Xeon).", "r²SCAN+rVV10 single points, with a search for lower electronic states (216 atoms): 4,448 s on 16 vCPUs (Intel Xeon).", "r²SCAN relaxation of the unit cell, with starts or steps proposed by the learned potential PET-MAD, and its Berry phases (4 atoms): 25 s on 8 vCPUs (AMD EPYC).", "r²SCAN single points, with a search for lower electronic states (216 atoms): 3,986 s on 16 vCPUs (Intel Xeon).", "PBEsol relaxation of the unit cell, with starts or steps proposed by the learned potential PET-MAD, and its Berry phases (4 atoms): 22 s on 8 vCPUs (AMD EPYC).", "PBEsol single points, with a search for lower electronic states (216 atoms): 1,317 s on 16 vCPUs (Intel Xeon).", "LDA relaxation of the unit cell, with starts or steps proposed by the learned potential PET-MAD, and its Berry phases (4 atoms): 28 s on 8 vCPUs (AMD EPYC).", "LDA single points, with a search for lower electronic states (216 atoms): 1,017 s on 16 vCPUs (Intel Xeon).", "HSE06 relaxation of the unit cell, with starts or steps proposed by the learned potential PET-MAD (4 atoms): 28 s on 8 vCPUs (AMD EPYC).", "HSE06 single points, with a search for lower electronic states (216 atoms): 8,426 s on 32 vCPUs (Intel Xeon)."]}